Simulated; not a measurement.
{"formula": "C13H12N2O2", "space_group": "P-1", "property": "relaxed structure and formation energy", "method": {"name": "r²SCAN+rVV10", "program": "dft", "known_error": "On molecular and organic crystals with hydrogen in our tests, none with a Hubbard U, it put 14 formation energies 0.1 eV per atom below their measured enthalpies, and made volumes 5% too small, on average. Its competing phases and elements may have used any of our builds. Put on one zero, their energies agreed within 0.13 meV per atom in nine of ten, but about one magnetic run in fifty ended in another state."}, "notes": ["The hull is built from a list of measured and predicted phases of these elements, in the same method. Most of those were relaxed by a learned potential and then loosely by DFT, which in a few left the potential's cell as it was.", "The formation energy leaves out zero-point energy, which matters with so much hydrogen.", "The cohesive energy is relative to free atoms, and not to free molecules.", "An organic compound can lie far above the hull and still keep, since its bonds change only over high barriers.", "The groups are judged by their atoms' distances, and leave out bonds to metals.", "A label such as C1 counts that element's sites, in the structure's order.", "The formation energy is relative to graphite, H₂ molecules, O₂ molecules and N₂ molecules.", "Our list of phases has no other structure of this formula, so none was compared.", "In a crystal of molecules, the gap in r²SCAN+rVV10 was typically 35 to 45% narrower than by G₀W₀ in our tests."], "caution": "Some of these results are doubtful; see the notes after them.", "values": {"formation_energy_eV_per_atom": -0.052, "energy_above_hull_meV_per_atom": 296, "cohesive_energy_eV_per_atom": 5.0, "band_gap_eV": 2.5, "gap_is_direct": false, "least_direct_gap_eV": 2.56, "density_g_per_cm3": 1.44, "volume_Å3_per_atom": 9.09, "magnetic_order": "none", "covalent_groups_of_non_metals_per_formula_unit": {"C13H12N2O2": 1}, "dimensions_of_bonding": 0, "is_polar": false, "nearest_neighbours_Å": {"C–H": 1.08, "C–N": 1.16, "C–C": 1.33, "C–O": 1.41}, "neighbours": {"C1 and C2": "1 H at 1.08 Å and 2 C (1 at 1.33 and 1 at 1.51 Å) (C–C–C 114 to 115°)", "C3 and C7": "1 H at 1.09 Å and 3 C at 1.51 to 1.57 Å", "C4 and C9": "1 N at 1.16 Å and 1 C at 1.41 Å (N–C–C 177 to 178°)", "C5 and C6": "3 C at 1.36 to 1.51 Å", "C8 and C11": "3 H at 1.09 Å and 1 C at 1.51 to 1.52 Å", "C10 and C13": "1 H at 1.09 to 1.10 Å, 1 O at 1.41 Å and 2 C at 1.54 to 1.57 Å", "C12": "2 O at 1.43 Å and 2 C at 1.51 and 1.52 Å", "H1, H2, H3, H4, H5, H6, H7, H8, H9, H10, H11 and H12": "1 C at 1.08 to 1.10 Å", "O1 and O2": "2 C at 1.41 to 1.43 Å (109 to 110° apart)", "N1 and N2": "1 C at 1.16 Å"}, "lowest_mixture_of_other_formulas": [{"formula": "NH3·H2O", "space_group": "Pbca", "share_of_atoms": 0.483, "formation_energy_eV_per_atom": -0.675}, {"formula": "C", "share_of_atoms": 0.431}, {"formula": "CH4", "space_group": "I-43m", "share_of_atoms": 0.086, "formation_energy_eV_per_atom": -0.258, "structure_is_from": "the Materials Project"}], "energy_above_that_mixture_meV_per_atom": 296}, "measured": ["Measured at 298 K: a = 6.737 Å, b = 9.515 Å, c = 10.495 Å, α = 114.70°, β = 95.44° and γ = 102.56° (Hirao et al., Chemical communications (Cambridge, England), 2008; COD 7103409). The relaxed volume is 9.6% smaller. In the measured cell, the relaxed fractional coordinates put the farthest atom 0.46 Å from its measured place.", "Measured: volume 10.06 Å³/atom (298 K, diffraction)."], "structure": {"cell": {"a": 6.46, "b": 8.781, "c": 10.61, "alpha": 114.58, "beta": 95.46, "gamma": 100.9}, "sites": [["C", "2i", -0.0071, 0.0923, 0.2266], ["C", "2i", 0.0529, 0.2461, 0.3385], ["C", "2i", 0.1495, -0.0189, 0.2146], ["C", "2i", 0.1642, 0.8123, 0.3616], ["C", "2i", 0.1932, 0.9707, 0.3529], ["C", "2i", 0.2542, 0.1275, 0.4674], ["C", "2i", 0.263, 0.278, 0.4324], ["C", "2i", 0.2865, 0.3881, 0.0762], ["C", "2i", 0.312, 0.1527, 0.6073], ["C", "2i", 0.3666, 0.0884, 0.2051], ["C", "2i", 0.347, 0.669, 0.8986], ["C", "2i", 0.4314, 0.3104, 0.1381], ["C", "2i", 0.438, 0.2632, 0.338], ["H", "2i", -0.0287, 0.3487, 0.3616], ["H", "2i", 0.097, 0.8543, 0.1242], ["H", "2i", 0.1463, 0.9543, 0.857], ["H", "2i", 0.1313, 0.3711, 0.1078], ["H", "2i", 0.2631, 0.5322, 0.8518], ["H", "2i", 0.2527, 0.7357, 0.8585], ["H", "2i", 0.2673, 0.3266, 0.9614], ["H", "2i", 0.3085, 0.4009, 0.5268], ["H", "2i", 0.3625, 0.7236, 1.0131], ["H", "2i", 0.3594, 0.5261, 0.1162], ["H", "2i", 0.4073, 0.7202, 0.5994], ["H", "2i", 0.4869, 0.0134, 0.1914], ["O", "2i", 0.3306, 0.1311, 0.0918], ["O", "2i", 0.4502, 0.3898, 0.2883], ["N", "2i", 0.1323, 0.6823, 0.3693], ["N", "2i", 0.3627, 0.1781, 0.7235]], "relaxed_in": "r²SCAN+rVV10", "before_relaxation": {"source": "a measured one from the Crystallography Open Database", "space_group": "P-1", "cell": {"a": 6.737, "b": 9.515, "c": 10.495, "alpha": 114.7, "beta": 95.44, "gamma": 102.56}, "sites": [["C", "2i", 0.0037, 0.1102, 0.2334], ["C", "2i", 0.075, 0.2483, 0.3508], ["C", "2i", 0.1409, 0.0023, 0.2089], ["C", "2i", 0.1498, 0.8266, 0.3413], ["C", "2i", 0.1873, 0.9811, 0.3424], ["C", "2i", 0.2604, 0.1212, 0.4625], ["C", "2i", 0.2801, 0.2685, 0.4375], ["C", "2i", 0.3062, 0.3896, 0.0842], ["C", "2i", 0.3206, 0.1336, 0.6015], ["C", "2i", 0.3533, 0.097, 0.1994], ["C", "2i", 0.3543, 0.6739, 0.8966], ["C", "2i", 0.4352, 0.3109, 0.1416], ["C", "2i", 0.4379, 0.2557, 0.337], ["H", "2i", 0.0047, 0.3269, 0.3779], ["H", "2i", 0.0807, 0.8988, 0.1231], ["H", "2i", 0.1218, 0.9175, 0.8288], ["H", "2i", 0.1712, 0.3711, 0.1068], ["H", "2i", 0.2771, 0.562, 0.8544], ["H", "2i", 0.2806, 0.73, 0.8607], ["H", "2i", 0.292, 0.3447, 0.982], ["H", "2i", 0.3255, 0.3694, 0.5268], ["H", "2i", 0.3706, 0.72, 0.9989], ["H", "2i", 0.3729, 0.5035, 0.1268], ["H", "2i", 0.4258, 0.7374, 0.6149], ["H", "2i", 0.4523, 0.0327, 0.1831], ["O", "2i", 0.3223, 0.1441, 0.0884], ["O", "2i", 0.4539, 0.3779, 0.2928], ["N", "2i", 0.1159, 0.704, 0.3415], ["N", "2i", 0.3688, 0.1465, 0.7136]]}}, "notes_on_the_results": {"notes": ["DFT reaches this structure both by itself and after a learned potential has taken the relaxation's first steps. No distortion of lower symmetry was looked for, except any that an order of spins or orbitals brings, so the crystal may be unstable against one.", "The crystal's relaxation moved far from the starting structure.", "Its volume ends 10% smaller and its cell's b ends 8% shorter than in the measured structure from which it began. The calculation leaves out thermal and zero-point expansion.", "The strongest bonds, judged by their lengths, form separate C₁₃H₁₂O₂N₂ groups, and the shortest contact between those is H–H at 2.16 Å. Between atoms other than H it is C–C at 3.18 Å.", "No moments survive from a start with parallel spins.", "The band gap is indirect, from the zone-boundary point k = (0.5, −0.5, 0.5) to Γ. The least direct gap lies at a point near k = (−0.22, 0.13, 0.34). Here k is in the reciprocal axes of the conventional cell."]}, "run_times": {"relaxation_and_ground_state": ["The learned potential PET-MAD, first guess at the structure, which DFT may not use (58 atoms): 53 s on 4 vCPUs (AMD EPYC).", "r²SCAN+rVV10 single point, 2 runs (58 atoms, 24 k-points, spin-polarised): 14 to 34 s each on 16 vCPUs.", "r²SCAN+rVV10 relaxation, 5 runs (58 atoms): from 5 s (12 k-points, 2 steps) to 51 s (24 k-points, 16 steps) on 16 vCPUs (AMD EPYC), summing to 1.7 min.", "r²SCAN+rVV10 single point with band energies, 3 runs (58 atoms, 24 k-points): from 9 s (bands at 15 k-points) to 12 s (bands at 29 k-points) on 16 vCPUs (AMD EPYC), summing to 33 s.", "Together these used 52 vCPU-minutes."]}}